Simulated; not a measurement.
{"formula": "Sc8Ag2Al", "space_group": "C2/m", "property": "relaxed structure and formation energy", "method": {"name": "r²SCAN", "program": "dft", "known_error": "On alloys and other crystals with few anions or none in our tests, it missed measured formation enthalpies by 0.05 eV per atom and volumes by 1.5% on average. Its competing phases and elements may have used any of our builds. Put on one zero, their energies agreed within 0.13 meV per atom in nine of ten, but about one magnetic run in fifty ended in another state."}, "notes": ["A learned potential took the relaxation's first steps, and DFT finished it. No distortion of lower symmetry was looked for, except any that an order of spins or orbitals brings, so the crystal may be unstable against one.", "The hull is built from a list of measured and predicted phases of these elements, in the same method. Most of those were relaxed by a learned potential and then loosely by DFT, which in a few left the potential's cell as it was.", "In our tests the cohesive energies of 22 transition metals missed by 0.4 eV per atom on average, and a compound carries its elements' errors in proportion.", "The states at the Fermi level are averaged over about 0.1 eV.", "A label such as Sc1 counts that element's sites, in the structure's order.", "The formation energy is relative to hcp Sc (ferromagnetic in r²SCAN, unlike the real metal; the moments lower that metal by about 40 meV per Sc atom), fcc Ag and fcc Al.", "Our list of phases has no other structure of this formula, so none was compared."], "caution": "Some of these results are doubtful; see the notes after them.", "values": {"formation_energy_eV_per_atom": -0.138, "energy_above_hull_meV_per_atom": 75, "cohesive_energy_eV_per_atom": 3.92, "band_gap_eV": 0.0, "states_at_fermi_level_per_eV_per_atom": 1.21, "unenhanced_sommerfeld_coefficient_mJ_per_K2_per_mol_of_atoms": 2.86, "density_g_per_cm3": 4.12, "volume_Å3_per_atom": 22.09, "magnetic_order": "antiferromagnetic", "kind_of_order_is_decided_in_this_method": false, "net_moment_μB_per_formula_unit": 0.0, "dimensions_of_bonding": 3, "is_polar": false, "nearest_neighbours_Å": {"Sc–Ag": 2.82, "Sc–Al": 2.92}, "neighbours": {"Sc1": "3 Ag (2 at 2.91 and 1 at 3.06 Å), 1 Al at 3.07 Å and 9 Sc at 3.20 to 3.56 Å", "Sc2": "1 Ag at 2.89 Å, 1 Al at 2.92 Å and 9 Sc at 3.00 to 3.43 Å", "Sc3": "3 Ag (1 at 2.91 and 2 at 3.06 Å), 2 Al at 3.07 Å and 8 Sc at 3.21 to 3.56 Å", "Sc4": "1 Ag at 2.82 Å, 10 Sc at 3.01 to 3.43 Å and 2 Al at 3.60 Å", "Ag": "8 Sc at 2.82 to 3.06 Å and 2 Ag at 3.40 Å", "Al": "12 Sc (2 at 2.92, 6 at 3.07 and 4 at 3.60 Å)"}, "shortest_distances_of_other_pairs_Å": {"Ag–Al": 3.82}, "lowest_mixture_of_other_formulas": [{"formula": "Sc2Ag", "space_group": "Fd-3m", "share_of_atoms": 0.545, "formation_energy_eV_per_atom": -0.195, "structure_is_from": "Alexandria"}, {"formula": "Sc3Al", "space_group": "P6_3/mmc", "share_of_atoms": 0.364, "formation_energy_eV_per_atom": -0.295, "structure_is_from": "the Materials Project"}, {"formula": "Sc", "share_of_atoms": 0.091}], "energy_above_that_mixture_meV_per_atom": 75}, "structure": {"cell": {"a": 14.992, "b": 4.791, "c": 7.686, "beta": 118.34}, "sites": [["Sc", "4i", 0.0975, 0, 0.4533], ["Sc", "4i", 0.1823, 0, 0.9541], ["Sc", "4i", 0.3596, 0, 0.8074], ["Sc", "4i", 0.4378, 0, 0.2758], ["Ag", "4i", 0.281, 0, 0.3807], ["Al", "2a", 0, 0, 0]], "relaxed_in": "r²SCAN", "before_relaxation": {"source": "a calculated one from the Alexandria database", "space_group": "C2/m", "cell": {"a": 14.829, "b": 4.892, "c": 7.787, "beta": 121.09}, "sites": [["Sc", "4i", 0.0932, 0, 0.452], ["Sc", "4i", 0.1793, 0, 0.9468], ["Sc", "4i", 0.3655, 0, 0.8186], ["Sc", "4i", 0.4348, 0, 0.2795], ["Ag", "4i", 0.2724, 0, 0.379], ["Al", "2a", 0, 0, 0]]}}, "notes_on_the_results": {"notes": ["The magnetic order is undecided, since the lowest states are too close to rank with confidence. DFT often gives a metal weak moments that the real one lacks, so this one's may not be real."]}, "run_times": {"relaxation_and_ground_state": ["The learned potential PET-MAD, first guess at the structure, which DFT may not use (11 atoms): 17 s on 4 vCPUs (AMD EPYC).", "r²SCAN single point, 2 runs (11 atoms): 20 s (200 k-points, light settings) and 23 s (45 k-points, spin-polarised) on 4 vCPUs (AMD EPYC).", "r²SCAN single point, 33 runs (spin-polarised): from 16 s (11 atoms, 200 k-points, light settings) to 2.3 min (22 atoms, 96 k-points, light settings) on 16 vCPUs, summing to 29 min.", "r²SCAN relaxation, 2 runs (spin-polarised, 6 steps): 57 s (11 atoms, 200 k-points) and 3.0 min (22 atoms, 240 k-points) on 16 vCPUs (AMD EPYC).", "r²SCAN single point with band energies (22 atoms, 240 k-points, bands at 178 k-points, spin-polarised): 2.8 min on 16 vCPUs (AMD EPYC).", "Together these used 9.5 vCPU-hours."]}}